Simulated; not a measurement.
{"material": "HfO2 with Ca on 6.25% of the cation sites and compensating vacancies on 3.12% of the O sites, stress-free", "series": ["Fluorite oxides with 2 Ca on cation sites and 2 anion vacancies, in a cell of 32 formula units, stress-free: the host changes", "HfO2 with 2 X on cation sites and 2 anion vacancies, in a cell of 32 formula units, stress-free: the element X changes", "HfO2 with n Ca on cation sites and n anion vacancies, in a cell of 32 formula units, stress-free: the number n changes"], "method": "Plane-wave PAW DFT in our DFT code, with static nuclei, in a neutral periodic cell of 32 formula units, Hf30Ca2O62. Structures were searched with the learned potential PET-MAD, which also proposed the steps, and relaxed on r²SCAN+rVV10's forces at the k-point (¼, ¼, ¼). Values in r²SCAN, PBEsol and LDA are each relaxed again in that functional, on its own lattice, and HSE06's are single points on the r²SCAN+rVV10 structures. Energies, gaps and charges are taken on four k-points that include Γ, after a search for lower electronic states, which also tries spin in the main method, and in the others if the gap is narrow. A gap is between the last filled and the first empty level there, a defect's included. The smooth cutoff is centred at 570 eV, or 510 eV in HSE06. The cell's edges are free and its angles held, but for the monoclinic phase's own. The polar phase's long axis is a, its polar and spacer layers alternate along b, and its polar axis is c. Space groups are those of the pure oxides. Each phase was tested for a plateau by relaxing its atoms further, towards 0.001 eV/Å, and then its cell if they moved, and any fall of over 0.5 meV per formula unit was kept. The cations are in one fixed quasi-random arrangement. Coordinations are Hoppe's effective ones, with their weighted bond lengths. PET-MAD tried each compensating vacancy or guest anion on each site in turn, separately in each stress-free phase. With several such vacancies that reaches only a few of their arrangements, so a phase's lowest one may lie several to tens of meV per formula unit under the one that is given. The search for the tetragonal phase leans against forms in which Hf and Zr lose their eighth bond, and of two searches for a sevenfold phase, one that keeps it whole is preferred to one that half collapses. Two cells' levels are lined up by the mean electrostatic potential at their O atoms. There is no vibrational, surface or interface energy.", "known_errors": ["The checks against measurements give mean differences, for r²SCAN+rVV10 unless another method is named. Our marks were set beforehand. A value's is in brackets, and changes between compositions or stresses have to be within 50% of their size, with 80% going the right way.", "The polar phase's lattice constants, against measured ones of HfO2 with Ce, Y or Zr and of ZrO2: 0.6% off on 16 values (mark 1%). This met our marks.", "The HSE06 gap, against a film of Hf0.5Zr0.5O2: 6% too high on 1 value (mark 10%). This met our marks.", "The tetragonal phase's energy over the monoclinic's at 0 K, against the heats of that change in hot HfO2 and ZrO2: 28% too high on 2 values (mark 30%); the change is 98% off. This missed our marks.", "Whether the dopants with which one lab found a high remanent polarisation (Y, La, Sr, Ba, Nd, Sm and Er) favour polar over monoclinic HfO2, at 6.25%, more than those with a low one (Al, Ga, In, Mg, Co and Ni): 42 of 42 pairs go the right way. This met our marks. The order within either group wasn't tested.", "Which way HfO2's phases move with more Y, Sr, Ba, Mg or Ce, against experiment: 5 of 6 go the right way. This met our marks. The wrong one is Mg's.", "Other dopants weren't checked, nor the effects of vacancies or strain.", "VASP's r²SCAN+rVV10 differs by 6% on 23 energies (of 36 meV per formula unit on average).", "In undoped crystals, on 33 energies (of 47 meV per formula unit on average), the differences from the RPA are 6% for r²SCAN+rVV10, 33% for r²SCAN, 13% for PBEsol, 35% for LDA and 50% for HSE06.", "A doped cell's stress-free phases are searched twice, the second time harder. So a lower form may remain.", "Another quasi-random arrangement of the dopants changed 84 energies between phases by 24% on average, and 28 meV per formula unit at most."], "doubts": ["Some of these results are doubtful; see the notes after them."], "energy_over_the_polar_phase_meV_per_formula_unit": {"monoclinic (P2₁/c)": {"r²SCAN+rVV10": -26.4, "r²SCAN": -43.1, "PBEsol": -42.9, "LDA": -31.8, "HSE06": -54.0, "methods_agree_on_the_sign": "yes"}, "antipolar orthorhombic (Pbca)": {"r²SCAN+rVV10": -20.6, "r²SCAN": -17.2, "PBEsol": -17.3, "LDA": -18.9, "HSE06": -14.5, "methods_agree_on_the_sign": "yes"}, "tetragonal (P4₂/nmc)": {"r²SCAN+rVV10": -10.1, "r²SCAN": -7.0, "PBEsol": -9.9, "LDA": -16.2, "HSE06": -11.3, "methods_agree_on_the_sign": "yes"}}, "lowest_of_these": {"r²SCAN+rVV10": "monoclinic", "r²SCAN": "monoclinic", "PBEsol": "monoclinic", "LDA": "monoclinic", "HSE06": "monoclinic"}, "r²SCAN+rVV10_over_the_polar_phase_in_two_other_quasi_random_arrangements_searched_once_meV_per_formula_unit": [{"monoclinic": -29.5, "antipolar": -41.6, "tetragonal": -13.2, "Pbcn": 72.5}, {"monoclinic": -32.8, "antipolar": -19.8, "tetragonal": -2.7}], "changes": {"from": "HfO2, stress-free", "the monoclinic (P2₁/c) phase's energy over the polar phase's, in meV per formula unit": {"r²SCAN+rVV10": 17.8, "r²SCAN": 18.6, "PBEsol": 17.9, "LDA": 17.8, "HSE06": 15.3, "methods_agree_on_the_sign": "yes"}, "the antipolar orthorhombic (Pbca) phase's energy over the polar phase's, in meV per formula unit": {"r²SCAN+rVV10": -0.8, "r²SCAN": -1.2, "PBEsol": -0.6, "LDA": -0.3, "HSE06": -1.1, "methods_agree_on_the_sign": "too close to tell"}, "the tetragonal (P4₂/nmc) phase's energy over the polar phase's, in meV per formula unit": {"r²SCAN+rVV10": -91.4, "r²SCAN": -89.7, "PBEsol": -85.2, "LDA": -84.5, "HSE06": -88.5, "methods_agree_on_the_sign": "yes"}, "the polar phase's gap, in eV": {"r²SCAN+rVV10": -0.98, "r²SCAN": -0.89, "PBEsol": -0.79, "LDA": -0.82, "HSE06": -0.99, "methods_agree_on_the_sign": "yes"}, "the polar phase's last filled and first empty levels, in eV": {"HSE06": [0.01, -0.98]}}, "phases": {"polar orthorhombic (Pca2₁)": {"search": "PET-MAD relaxed 171 starts, of which 170 kept this phase, and r²SCAN+rVV10 refined 17.", "r²SCAN+rVV10": {"a_b_c_A": [5.241, 5.023, 5.085], "volume_per_cation_site_A3": 33.46, "by_element": {"Ca": {"coordination": 5.9, "bond_A": 2.303, "bader_charge_e": 1.58}, "Hf": {"coordination": 6.6, "bond_A": 2.124, "bader_charge_e": 2.72}, "O": {"coordination": 3.4, "bond_A": 2.128, "bader_charge_e": -1.37}}, "mean_anion_shifts_from_fluorite_A": {"tetragonal_along_a": 0.336, "polar_along_c": 0.267, "antipolar_along_c": 0.269}, "rms_shift_from_the_pure_phase_A": 0.12}, "r²SCAN": {"a_b_c_A": [5.257, 5.034, 5.1]}, "PBEsol": {"a_b_c_A": [5.238, 5.022, 5.083]}, "LDA": {"a_b_c_A": [5.19, 4.981, 5.038]}, "gap_eV": {"r²SCAN+rVV10": 4.0, "r²SCAN": 4.09, "PBEsol": 3.59, "LDA": 3.55, "HSE06": 5.15}, "lowest_sites_found": [{"what": "anion vacancy", "bonded_sites": ["Ca", "Hf", "Hf"], "nearest_dopant_A": 2.0, "nearest_vacancy_A": 6.9}, {"what": "anion vacancy", "bonded_sites": ["Ca", "Hf", "Hf"], "nearest_dopant_A": 2.0, "nearest_vacancy_A": 6.9}]}, "monoclinic (P2₁/c)": {"search": "PET-MAD relaxed 171 starts, of which 171 kept this phase, and r²SCAN+rVV10 refined 18.", "r²SCAN+rVV10": {"a_b_c_A": [5.298, 5.123, 5.173], "angles_deg": [90.0, 90.0, 99.1], "volume_per_cation_site_A3": 34.66, "by_element": {"Ca": {"coordination": 5.8, "bond_A": 2.261, "bader_charge_e": 1.57}, "Hf": {"coordination": 6.5, "bond_A": 2.121, "bader_charge_e": 2.71}, "O": {"coordination": 3.4, "bond_A": 2.127, "bader_charge_e": -1.36}}}, "r²SCAN": {"a_b_c_A": [5.317, 5.139, 5.181], "angles_deg": [90.0, 90.0, 99.2]}, "PBEsol": {"a_b_c_A": [5.296, 5.123, 5.174], "angles_deg": [90.0, 90.0, 99.4]}, "LDA": {"a_b_c_A": [5.244, 5.077, 5.135], "angles_deg": [90.0, 90.0, 99.4]}, "gap_eV": {"r²SCAN+rVV10": 3.95, "r²SCAN": 4.04, "PBEsol": 3.56, "LDA": 3.49, "HSE06": 5.11}, "last_filled_and_first_empty_levels'_shifts_from_the_polar_phase_eV": {"HSE06": [0.04, -0.01]}, "lowest_sites_found": [{"what": "anion vacancy", "bonded_sites": ["Ca", "Hf", "Hf"], "nearest_dopant_A": 2.1, "nearest_vacancy_A": 4.7}, {"what": "anion vacancy", "bonded_sites": ["Ca", "Hf", "Hf"], "nearest_dopant_A": 2.0, "nearest_vacancy_A": 4.7}]}, "antipolar orthorhombic (Pbca)": {"search": "PET-MAD relaxed 171 starts, of which 170 kept this phase, and r²SCAN+rVV10 refined 12.", "r²SCAN+rVV10": {"a_b_c_A": [5.237, 4.992, 5.087], "volume_per_cation_site_A3": 33.24, "by_element": {"Ca": {"coordination": 5.8, "bond_A": 2.308, "bader_charge_e": 1.59}, "Hf": {"coordination": 6.6, "bond_A": 2.126, "bader_charge_e": 2.72}, "O": {"coordination": 3.4, "bond_A": 2.13, "bader_charge_e": -1.37}}}, "r²SCAN": {"a_b_c_A": [5.247, 5.007, 5.102]}, "PBEsol": {"a_b_c_A": [5.235, 4.992, 5.085]}, "LDA": {"a_b_c_A": [5.192, 4.948, 5.039]}, "gap_eV": {"r²SCAN+rVV10": 4.15, "r²SCAN": 4.24, "PBEsol": 3.73, "LDA": 3.69, "HSE06": 5.3}, "last_filled_and_first_empty_levels'_shifts_from_the_polar_phase_eV": {"HSE06": [-0.09, 0.06]}, "lowest_sites_found": [{"what": "anion vacancy", "bonded_sites": ["Ca", "Hf", "Hf"], "nearest_dopant_A": 2.0, "nearest_vacancy_A": 6.5}, {"what": "anion vacancy", "bonded_sites": ["Ca", "Hf", "Hf"], "nearest_dopant_A": 2.0, "nearest_vacancy_A": 6.5}]}, "tetragonal (P4₂/nmc)": {"search": "PET-MAD relaxed 227 starts, of which 222 kept this phase, and r²SCAN+rVV10 refined 18.", "r²SCAN+rVV10": {"a_b_c_A": [5.13, 5.09, 5.089], "volume_per_cation_site_A3": 33.22, "by_element": {"Ca": {"coordination": 6.6, "bond_A": 2.361, "bader_charge_e": 1.6}, "Hf": {"coordination": 6.7, "bond_A": 2.132, "bader_charge_e": 2.73}, "O": {"coordination": 3.4, "bond_A": 2.14, "bader_charge_e": -1.37}}, "rms_shift_from_the_pure_phase_A": 0.36, "share_of_Hf_and_Zr_with_eight_bonds_of_those_that_vacancies_allow": 0.36}, "r²SCAN": {"a_b_c_A": [5.147, 5.103, 5.102]}, "PBEsol": {"a_b_c_A": [5.127, 5.088, 5.087]}, "LDA": {"a_b_c_A": [5.078, 5.044, 5.042]}, "gap_eV": {"r²SCAN+rVV10": 4.72, "r²SCAN": 4.75, "PBEsol": 4.19, "LDA": 4.18, "HSE06": 5.87}, "last_filled_and_first_empty_levels'_shifts_from_the_polar_phase_eV": {"HSE06": [0.01, 0.72]}, "lowest_sites_found": [{"what": "anion vacancy", "bonded_sites": ["Ca", "Hf", "Hf", "Hf"], "nearest_dopant_A": 2.1, "nearest_vacancy_A": 3.3}, {"what": "anion vacancy", "bonded_sites": ["Ca", "Hf", "Hf", "Hf"], "nearest_dopant_A": 2.1, "nearest_vacancy_A": 3.3}]}, "non-polar orthorhombic (Pbcn)": {"search": "PET-MAD relaxed 283 starts, of which 189 kept this phase, and r²SCAN+rVV10 refined 12.", "not_found": "In r²SCAN+rVV10 it relaxed to a structure nearer to the polar phase. It ended 0.12 Å rms from the pure polar phase, with 0 atoms over 0.7 Å from its sites, and 9% of the way to another variant of it. That end lies at +0.0 meV per formula unit from the polar phase."}}, "r²SCAN+rVV10_structure_of_the_polar_phase": {"cell_A": [[10.482, 0.0, 0.0], [0.0, 10.045, 0.0], [0.0, 0.0, 10.169]], "fractional_positions": {"Ca": "0.0121 0.0059 0.0088; 0.2379 0.5092 0.2534", "Hf": "0.0175 0.0102 0.4961; 0.9842 0.2453 0.2483; 0.9816 0.2425 0.7504; 0.0166 0.5137 0.0051; 0.0200 0.5068 0.4969; 0.9876 0.7411 0.2523; 0.9903 0.7318 0.7326; 0.2332 0.0142 0.2539; 0.2297 0.0048 0.7474; 0.2576 0.2322 0.9819; 0.2656 0.2399 0.5032; 0.2330 0.5072 0.7501; 0.2656 0.7442 0.9990; 0.2683 0.7428 0.4976; 0.5163 0.0115 0.0027; 0.5186 0.0073 0.5022; 0.5009 0.2356 0.2607; 0.4845 0.2409 0.7503; 0.5084 0.5082 0.9974; 0.5139 0.5132 0.4977; 0.4810 0.7434 0.2500; 0.4820 0.7426 0.7494; 0.7430 0.0098 0.2462; 0.7357 0.0110 0.7486; 0.7673 0.2438 0.9999; 0.7696 0.2425 0.5011; 0.7326 0.5094 0.2535; 0.7316 0.5096 0.7523; 0.7480 0.7362 0.0092; 0.7659 0.7432 0.5015", "O": "0.1441 0.1572 0.1295; 0.1186 0.1515 0.3757; 0.1311 0.1433 0.6229; 0.1221 0.1528 0.8662; 0.0610 0.4101 0.1736; 0.1798 0.4069 0.4481; 0.0639 0.4134 0.6855; 0.1870 0.4147 0.9388; 0.1209 0.6651 0.1161; 0.1162 0.6512 0.3791; 0.1350 0.6442 0.6222; 0.1121 0.6427 0.8689; 0.0698 0.9168 0.2114; 0.1905 0.9189 0.4403; 0.0632 0.9088 0.6791; 0.1796 0.9002 0.9165; 0.3871 0.1372 0.1244; 0.3731 0.1087 0.3743; 0.3857 0.1061 0.6246; 0.3672 0.0981 0.8734; 0.4249 0.3476 0.4173; 0.3161 0.3368 0.6846; 0.4278 0.3402 0.9291; 0.3864 0.6158 0.1191; 0.3760 0.6159 0.3797; 0.3819 0.6036 0.6261; 0.3631 0.6083 0.8728; 0.3235 0.8555 0.1708; 0.4335 0.8474 0.4256; 0.3192 0.8400 0.6770; 0.4389 0.8431 0.9274; 0.6372 0.1432 0.1271; 0.6245 0.1413 0.3779; 0.6340 0.1473 0.6263; 0.6135 0.1445 0.8780; 0.5470 0.4091 0.1775; 0.6755 0.4054 0.4258; 0.5664 0.4114 0.6808; 0.6819 0.4150 0.9310; 0.6284 0.6402 0.1294; 0.6184 0.6477 0.3765; 0.6335 0.6446 0.6267; 0.6112 0.6444 0.8765; 0.5757 0.9076 0.1751; 0.6864 0.9091 0.4262; 0.5697 0.9088 0.6773; 0.6943 0.9115 0.9289; 0.8789 0.1192 0.1299; 0.8697 0.1049 0.3764; 0.8838 0.1068 0.6231; 0.8608 0.1147 0.8699; 0.8092 0.3447 0.1805; 0.9292 0.3433 0.4268; 0.8145 0.3437 0.6770; 0.9277 0.3526 0.9238; 0.8747 0.6050 0.1248; 0.8647 0.6069 0.3740; 0.8827 0.6014 0.6238; 0.8669 0.6431 0.8771; 0.8317 0.8502 0.1579; 0.9326 0.8386 0.4353; 0.8207 0.8412 0.6843"}}, "notes_on_the_results": {"doubts": ["The cell that is listed as tetragonal is so only on average. It has distorted with the cell's own period, and only 36% of the Hf and Zr that could have eight bonds keep them. An undistorted tetragonal phase would lie higher."]}, "run_times": ["one phase's search with PET-MAD, and its r²SCAN+rVV10 relaxations in our DFT code, 15 runs (94 atoms): 839 to 2,433 s each on 4 vCPUs (AMD EPYC).", "one phase's search with PET-MAD, and its r²SCAN+rVV10 relaxations in our DFT code, 5 runs (94 atoms): 1,727 to 3,392 s each on 8 vCPUs (AMD EPYC).", "tighter r²SCAN+rVV10 relaxations of the phases in our DFT code, 13 runs (94 atoms): 89 to 496 s each on 8 vCPUs (Intel Xeon).", "r²SCAN+rVV10 single points in our DFT code, with a search for lower electronic states and Bader charges (94 atoms): 951 s on 16 vCPUs (AMD EPYC).", "the phases, bands and saddle relaxed again in r²SCAN, in our DFT code, with steps from PET-MAD (94 atoms): 2,518 s on 8 vCPUs (AMD EPYC).", "tighter r²SCAN relaxations of the phases in our DFT code (94 atoms): 327 s on 8 vCPUs (Intel Xeon).", "r²SCAN single points in our DFT code, with a search for lower electronic states (94 atoms): 389 s on 16 vCPUs (AMD EPYC).", "the phases, bands and saddle relaxed again in PBEsol, in our DFT code, with steps from PET-MAD (94 atoms): 2,299 s on 8 vCPUs (AMD EPYC).", "tighter PBEsol relaxations of the phases in our DFT code (94 atoms): 268 s on 8 vCPUs (Intel Xeon).", "PBEsol single points in our DFT code, with a search for lower electronic states (94 atoms): 129 s on 16 vCPUs (AMD EPYC).", "the phases, bands and saddle relaxed again in LDA, in our DFT code, with steps from PET-MAD (94 atoms): 2,108 s on 8 vCPUs (AMD EPYC).", "tighter LDA relaxations of the phases in our DFT code (94 atoms): 131 s on 8 vCPUs (AMD EPYC).", "LDA single points in our DFT code, with a search for lower electronic states (94 atoms): 101 s on 16 vCPUs (AMD EPYC).", "HSE06 single points in our DFT code, with a search for lower electronic states (94 atoms): 75 s on one H200.", "r²SCAN+rVV10 single points in our DFT code, with a search for lower electronic states (94 atoms): 267 s on 8 vCPUs (AMD EPYC).", "r²SCAN+rVV10 single points in our DFT code, with a search for lower electronic states (94 atoms): 662 s on 16 vCPUs (Intel Xeon)."]}